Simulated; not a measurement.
{"formula": "Rb2ZnCrS4", "space_group": "Fddd", "property": "band gap", "method": {"name": "HSE06, without phonons or spin–orbit coupling", "program": "dft", "known_error": "In our tests on 44 magnetic insulators of 3d metals, HSE06 missed the measured gap, mostly an edge of absorption, by 0.7 eV on average, and was usually too wide."}, "notes": ["Whether the gap is direct is judged in the zone of the magnetic cell, which is twice as large as the crystal's primitive cell and folds its bands.", "HSE06 can open a false gap in a magnetic chalcogenide, pnictide or intermetallic compound of V, Cr, Fe, Co or Ni that is really a metal, or make a real gap far too wide: in one of our tests three times the measured one.", "The remaining notes are on the crystal's structure and ground state.", "r²SCAN+rVV10 can choose the wrong magnetic order, or give one to a crystal that really has none."], "values": {"band_gap_eV": 2.35, "gap_type": "indirect, but nearly direct", "least_direct_gap_eV": 2.37}, "structure": {"origin_choice": 2, "cell": {"a": 5.639, "b": 13.105, "c": 23.309}, "sites": [["Rb", "16g", 0.125, 0.125, 0.3025], ["Zn", "8a", 0.125, 0.125, 0.125], ["Cr", "8b", 0.125, 0.125, 0.625], ["S", "32h", 0.1077, 0.2792, 0.8223]], "relaxed_in": "r²SCAN+rVV10", "starting_structure": "a calculated one from the Alexandria database"}, "ground_state": {"method": "r²SCAN+rVV10", "program": "dft", "energy_above_hull_meV_per_atom": 67, "band_gap_eV": 1.28, "magnetic_order": "antiferromagnetic"}, "run_times": {"this_property": ["HSE06 single point with band energies (32 atoms, 6 k-points, bands at 8 k-points, spin-polarised): 1.7 min on 32 vCPUs (Intel Xeon)."]}}